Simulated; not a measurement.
{"formula": "Mg2Cd2Te3Se", "space_group": "C2", "property": "point defect", "of": {"defect": "Ce on Cd's site"}, "method": {"name": "HSE06 supercell at one k-point, with the atoms held where r²SCAN+rVV10 left them after a search in PBEsol, and corrected for its size", "program": "VASP 6.6.1, with our DFT code for the band gap and the permittivities, and pydefect 0.10.1 for the correction", "known_error": "Levels of a 4f shell weren't checked against measurement, but in r²SCAN Eu's lay 1.1 and 2.9 eV nearer the valence band, in two crystals, than an empirical model of spectra puts them."}, "notes": ["Charges from +2 to 0 were calculated, in a supercell of 48 atoms whose images lie 11.9 Å apart. There, at one mean-value k-point, away from Γ, VASP relaxed 13 defect structures with PBEsol, and then, with r²SCAN+rVV10, the best at each charge that the defect held. A relaxation stops, often at its first step in the second functional, once it is predicted to gain under 4 meV more in the first or 8 meV in the second, and that gain is counted. One that runs out of steps may have up to 50 meV left. The size correction (after Kumagai and Oba) uses a static permittivity of 8.5 to 8.6 by axis.", "Where Ce has a partly filled d or f shell, its levels are less sure, since its structures and spins come from semilocal functionals, and a hybrid too can misplace such a shell. Spin–orbit coupling is left out, though it is strong in the f shell of Ce.", "Only the nearest neighbours are listed, so longer bonds may be left out.", "The remaining notes are on the crystal's structure and ground state.", "The gap in r²SCAN+rVV10 is typically 20 to 30% too narrow, by our tests.", "With spin–orbit coupling a gap in r²SCAN+rVV10 is usually too narrow, so it needn't be nearer the real one than the gap without."], "caution": "Some of these results are doubtful; see the notes after them.", "values": {"host_band_gap_eV": 2.32, "stable_charges": [1, 0], "further_charges_may_be_stable": true, "transition_levels": [{"charges": "+1/0", "above_valence_band_eV": null, "below_conduction_band_eV": null}]}, "structure": {"cell": {"a": 14.217, "b": 6.359, "c": 6.354, "beta": 116.51}, "sites": [["Mg", "4c", 0.1182, 0, 0.3837], ["Cd", "4c", 0.1219, 0.5252, 0.8632], ["Te", "2a", 0, 0.2572, 0], ["Te", "4c", 0.2498, 0.2652, 0.7406], ["Se", "2b", 0, 0.77, 0.5]], "relaxed_in": "r²SCAN+rVV10", "starting_structure": "a calculated one from the Open Quantum Materials Database"}, "ground_state": {"method": "r²SCAN+rVV10", "program": "our DFT code", "energy_above_hull_meV_per_atom": 42, "magnetic_order": "none"}, "notes_on_the_results": {"notes": ["VASP then ran HSE06 on three of the defect's structures and on the perfect cell, with the atoms held. Those are the states that were stable in r²SCAN or might become so, with any other spin that lay lowest in PBEsol but that neither of the two could hold, and the hybrid hasn't tested any other charge. The valence-band top is the perfect cell's highest level, moved by r²SCAN's step from its k-point to the true top, and the gap of 2.3 eV is HSE06's by our DFT code. These values leave out spin–orbit coupling, which narrows the ground state's gap by 0.20 eV.", "As the Fermi level rises through the gap, the defect's charge goes from +1 to 0. (+1/0) isn't settled: at a charge of 0, a further electron may well be held like the one before it, but this method can't show by how much. It isn't known whether the defect can turn negative.", "Counting from the valence-band top, the study from r²SCAN+rVV10's energies, in the same gap, has (+1/0) at 2.18 eV.", "At a charge of +1, with one unpaired electron and 97% of the atoms' spin on one Ce, it has 1 Se at 2.85 Å and 3 Te at 3.01 to 3.04 Å, where Cd had 1 Se at 2.68 Å and 3 Te at 2.82 Å.", "These further numbers aren't settled. By HSE06's own states, at +2, +1 and 0, (+1/0) lies 0.16 eV inside the conduction band."]}, "run_times": {"this_property": ["Our DFT code, r²SCAN single point, 2 runs (8 atoms): 16 s (32 k-points) and 25 s (147 k-points) on 4 vCPUs (Intel Xeon).", "Our DFT code, r²SCAN single point with band energies, 2 runs (8 atoms, 32 k-points): 8 s (bands at 5 k-points) and 28 s (bands at 85 k-points) on 4 vCPUs (Intel Xeon 6975P-C).", "Our DFT code, HSE06 single point (8 atoms, 32 k-points): 58 s on 16 vCPUs (AMD EPYC).", "Our DFT code, r²SCAN single point with band energies (8 atoms, 75 k-points, bands at 4 k-points): 17 s on 4 vCPUs (AMD EPYC).", "Our DFT code, r²SCAN DFPT Γ-point phonons, permittivity and Born charges with their ground state (8 atoms, 60 k-points, 6×6×6 k-mesh for the density and further k-points of its own for the field's response): 1.8 min on 16 vCPUs (AMD EPYC).", "pydefect, finite-size charge corrections, 11 runs: 2 to 3 s each on 4 vCPUs, summing to 31 s.", "Its runs, timed or not, include those on the perfect crystal, and the semilocal search for the defect's structures."]}}